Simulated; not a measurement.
{"formula": "La3MgAlS7", "space_group": "P6_3", "property": "relaxed structure and formation energy", "method": {"name": "r²SCAN", "program": "dft", "known_error": "On compounds other than oxides and halides in our tests, it missed measured formation enthalpies by 0.06 eV per atom and volumes by 1.6% on average. Its competing phases and elements may have used any of our builds. Put on one zero, their energies agreed within 0.13 meV per atom in nine of ten, but about one magnetic run in fifty ended in another state."}, "notes": ["A learned potential took the relaxation's first steps, and DFT finished it. No distortion of lower symmetry was looked for, except any that an order of spins or orbitals brings, so the crystal may be unstable against one.", "The hull is built from a list of measured and predicted phases of these elements, in the same method. Most of those were relaxed by a learned potential and then loosely by DFT, which in a few left the potential's cell as it was.", "A label such as S1 counts that element's sites, in the structure's order.", "Our list of phases has no other structure of this formula, so none was compared.", "The gap in r²SCAN is typically 20 to 30% too narrow, by our tests."], "values": {"formation_energy_eV_per_atom": -2.156, "energy_above_hull_meV_per_atom": 0, "cohesive_energy_eV_per_atom": 5.3, "band_gap_eV": 2.78, "gap_is_direct": false, "least_direct_gap_eV": 3.03, "density_g_per_cm3": 4.13, "volume_Å3_per_atom": 23.19, "magnetic_order": "none", "dimensions_of_bonding": 3, "is_polar": true, "nearest_neighbours_Å": {"Al–S": 2.22, "Mg–S": 2.57, "La–S": 2.87}, "neighbours": {"La": "8 S (7 at 2.87 to 3.05 and 1 at 3.58 Å)", "Mg": "6 S (3 at 2.57 and 3 at 2.62 Å) [MgS₆ octahedron]", "Al": "4 S (1 at 2.22 and 3 at 2.25 Å) [AlS₄ tetrahedron, angles 105 to 113°]", "S1": "1 Al at 2.22 Å and 3 La at 2.94 Å", "S2": "2 Mg at 2.57 and 2.62 Å (72° apart) and 4 La (3 at 2.95 to 3.05 and 1 at 3.58 Å)", "S3": "1 Al at 2.25 Å and 3 La (1 at 2.87, 1 at 2.98 and 1 at 3.05 Å)"}, "shortest_distances_of_other_pairs_Å": {"Mg–Mg": 3.06, "La–Mg": 3.61, "La–Al": 3.68}, "lowest_mixture_of_other_formulas": [{"formula": "La9Al5S21", "space_group": "R3", "share_of_atoms": 0.583, "formation_energy_eV_per_atom": -2.112, "structure_is_from": "the Materials Project"}, {"formula": "La2S3", "space_group": "Pnma", "share_of_atoms": 0.25, "formation_energy_eV_per_atom": -2.517, "structure_is_from": "the Materials Project"}, {"formula": "MgS", "space_group": "Fm-3m", "share_of_atoms": 0.167, "formation_energy_eV_per_atom": -1.677, "structure_is_from": "the Materials Project"}], "energy_above_that_mixture_meV_per_atom": -15}, "structure": {"cell": {"a": 10.251, "c": 6.116}, "sites": [["La", "6c", 0.1396, 0.376, 0], ["Mg", "2a", 0, 0, 0.2909], ["Al", "2b", "1/3", "2/3", 0.4201], ["S", "2b", "1/3", "2/3", 0.7834], ["S", "6c", 0.0886, 0.234, 0.5473], ["S", "6c", 0.1031, 0.5833, 0.2743]], "relaxed_in": "r²SCAN", "before_relaxation": {"source": "a calculated one from the Materials Project", "space_group": "P6_3", "cell": {"a": 10.327, "c": 6.008}, "sites": [["La", "6c", 0.1289, 0.3732, 0], ["Mg", "2a", 0, 0, 0.2591], ["Al", "2b", "1/3", "2/3", 0.4179], ["S", "2b", "1/3", "2/3", 0.788], ["S", "6c", 0.0799, 0.2338, 0.5104], ["S", "6c", 0.1054, 0.5902, 0.2687]]}}, "notes_on_the_results": {"notes": ["Through its 8 S, La shares faces with 2 La and 2 Mg, edges with 4 La and 1 Al, and corners with 6 La, 2 Mg and 2 Al. Through its 6 S, Mg shares faces with 6 La and 2 Mg, and corners with 6 La. Through its 4 S, Al shares edges with 3 La, and corners with 6 La.", "The formation energy is relative to double hcp La, hcp Mg, fcc Al and orthorhombic S₈.", "The relaxed crystal is itself among the listed phases, one from the Materials Project, and the Materials Project or the COD lists a sample in its space group.", "No moments survive from a start with parallel spins.", "The band gap is indirect, from Γ to K. The least direct gap lies at a point near k = (0.25, 0.25, 0). Here k is in the reciprocal axes of the conventional cell."]}, "run_times": {"relaxation_and_ground_state": ["r²SCAN single point, 2 runs (24 atoms): 25 s (36 k-points, spin-polarised) and 31 s (96 k-points) on 4 vCPUs.", "r²SCAN relaxation (24 atoms, 36 k-points, 6 steps): 83 s on 4 vCPUs (Intel Xeon Platinum 8375C).", "r²SCAN single point with band energies, 2 runs (24 atoms, 36 k-points): 26 s (bands at 18 k-points) and 52 s (bands at 36 k-points) on 4 vCPUs (AMD EPYC 9R45).", "Together these used 14 vCPU-minutes."]}}